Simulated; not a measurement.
{"property": "core-level binding energies and their shifts (XPS)", "surface": "bare monoclinic ZrO₂(-111)", "species": "H2S (hydrogen sulfide), after a reaction on the surface. It is split into SH (bonded to the surface's Zr) and H (bonded to the surface's O). Within the adsorbate 1 S–H bond opened.", "series": ["Core levels of the products of the adsorption of the hydrides of Si, P, S and Cl on bare monoclinic ZrO₂(-111), changing the element", "Core levels of the products of the adsorption of the hydrides of group 16 on bare monoclinic ZrO₂(-111), changing the element", "Core levels of the products of the adsorption of H2S and the thiols, RSH, on bare monoclinic ZrO₂(-111), changing the group R", "Core levels of the products of the adsorption of H2S on bare oxides, changing the oxide", "Core levels of the products of the adsorption of H2S on monoclinic ZrO₂(-111), changing how the surface is ended"], "slab": "The slab was cut from the bulk crystal, with 3 trilayers, of which the lowest is held. Its back is bare and relaxed. Here its cell has 72 O, 36 Zr, S and 2 H in all, on 1.33 nm², which makes 0.75 of the added species per nm².", "definition": "A binding energy is the energy that takes one electron out of that atom's core shell, with the other electrons relaxed and the nuclei held, as in the main line of an X-ray photoelectron spectrum (XPS). It counts from the clean face's vacuum level, with the substrate's own lines held where they are on the clean face, as spectra are aligned in practice. A measured spectrum counts from the sample's Fermi level, and so lies several eV lower, so it's the distances between the lines here, the substrate's included, that compare with one. A shift is this line less the other, so that a positive one is a higher binding energy. Its initial-state part is the change in the depth of the shell's Kohn–Sham level without a hole, and its final-state part is the rest, which is negative where the hole is better screened. Satellites, multiplets and vibrations are left out.", "method": "Plane-wave PAW DFT in VASP 6.6.1, in r²SCAN, HSE06 and PBEsol, all on that one structure, with a cutoff of 450 eV, real-space projectors, Gaussian smearing of 0.05 eV, the Γ point, and the Coulomb kernel cut off across the vacuum. The PAW files are O, Zr_sv, S_GW and H. Each energy is the difference of two self-consistent total energies, with and without the hole (ΔSCF). The hole is spherical and has no spin, and the rest of the core is frozen. The runs have no spin. The electron leaves the slab. Our own classical correction turns the thin slab, with a hole in every cell, into a thick solid with one hole. It treats the hole as a charge in a layered dielectric (after Komsa and Pasquarello, Phys. Rev. Lett. 110, 095505, 2013), whose permittivity is the slab's own answer to a field in r²SCAN. With a hole the bands' fillings are held, with few or no empty bands, so VASP's warnings of too few bands and of their order are expected. The energy is minimised until a step gains under 3 meV, or for at most 16 steps (twice, if those still gain over 30), in PBEsol from the ground state's orbitals, and then in each other functional from the last one's. That aims at the state which grows out of the ground state, though where the hole pulls an empty level down, electrons can drift into it. Charges are Bader's, from critic2, and count the hole's own. They're only a rough guide to a shift, since a hole makes its atom's basin swell, and the border between two atoms of one element moves easily. So a species' gain of Bader electrons overstates what the hole draws from the slab, most of all where its atom is bonded to the surface. A bond here is a distance within about 0.4 Å of the sum of two covalent radii.", "scale": "The calculation gives only differences, so each functional is made to match one measured line of each element, which no shift depends on: S 2p3/2 at 170.2 eV in H2S gas (as given by Jolly, 1980); Zr 3d5/2 at 178.8 eV from the Fermi level in zirconium (as given by the X-Ray Data Booklet), with HSE06 made to match r²SCAN on ZrCl4 gas instead; O 1s at 539.9 eV in H2O gas (as given by Ozaki et al., 2016). ", "known_errors": "Our lab check was on OH, water and small molecules on oxides, half of them on TiO₂. r²SCAN missed 14 measured shifts between two lines of one element in one sample by 0.30 eV on average, or 11% of their mean size (HSE06 by 0.31 eV and PBEsol by 0.29 eV), and by 1.1 at most, and had the right sign in 14 of the 14 of 0.2 eV or more. It missed 4 distances between lines of unlike elements by 0.34 eV on average, or 0.16% (HSE06 by 0.26 eV and PBEsol by 0.53 eV), and by 0.5 at most. That met our own marks. It had no case like this one, with such a species on this sort of substrate, so these values' errors may be larger. A transition metal's own line in a compound is less sure: r²SCAN missed 6 measured shifts of Ti, Cr, Fe and Co between gases by 0.45 eV on average, or 18% (HSE06 by 0.30 eV). The scale of Zr is set in a metallic crystal, and carries over to other materials less well. On such scales r²SCAN's binding energies of gases were off from measurements by -0.1 to +0.1 eV for Sn, -1.2 to -0.3 eV for Ti, -1.1 to -0.3 eV for Cr, +0.3 to +0.4 eV for Fe and +0.2 to +0.9 eV for Co (at most 0.3%), and no other element was tested. A distance between such a line and another element's has that error too, and shifts between like compounds should be surer. On the molecules by which we chose the PAW files, r²SCAN's shifts differed on average from those of all-electron PySCF, whose whole core relaxes, by 0.29 eV for S (6%; 6 molecules; 0.05 eV in the final-state part alone), 0.05 eV for Zr (2%; 4 molecules; 0.05 eV in the final-state part alone) and 0.03 eV for O (2%; 8 molecules; 0.05 eV in the final-state part alone). In tests on a few insulators and semiconductors, a line moved by 0.03 eV on average and 0.16 at most with the holes twice as far apart, at the same coverage (21 holes, in PBEsol); by 0.03 eV on average and 0.10 at most with a thicker slab (9 holes, in PBEsol); by 0.01 eV on average and 0.08 at most with a finer k-mesh (15 holes, in PBEsol); by 0.03 eV on average and 0.13 at most with a cutoff of 600 eV and exact projectors (9 holes, in r²SCAN). Between our thin slabs of one compound, the distance of the substrate's own lines from each other varies by up to about 0.4 eV (0.7 in SrTiO₃). No shift of a surface species from a free molecule was checked against measurements, and such a one also has the error of the face's vacuum level. The lines are for this coverage, and include the field of the species in the other cells. In three PBEsol tests outside metals, a quarter of the coverage moved a line by 0.14 to 0.37 eV, or 14 to 27% of the species' change to the vacuum level. A line also depends on its structure: bonds 0.02 Å shorter moved one molecule's Hf 4f by 0.22 eV.", "substrate": {"about": "Its own lines are of a hole on one atom near the clean slab's middle, which is only 4 Å under its outermost atoms, moved by their initial-state shifts to the mean of that element's atoms there.", "binding_energy_eV": {"Zr 3d5/2": {"r²SCAN": 186.73, "HSE06": 186.76, "PBEsol": 186.43}, "O 1s": {"r²SCAN": 535.15, "HSE06": 535.18, "PBEsol": 535.34}}, "standard_deviation_of_those_atoms'_levels_in_r²SCAN_eV": {"Zr": 0.09, "O": 0.29}, "electronic_permittivity_in_the_slab's_middle_in_r²SCAN": 4.9, "change_of_the_vacuum_level_from_the_clean_face's_in_r²SCAN_eV": 0.03}, "lines": [{"line": "S 2p3/2", "atom": "S1", "which_is": "S in SH, bonded to H, and to Zr of the surface", "atoms_like_it_with_itself": 1, "bond_lengths_ang": {"H": [1.34], "surface Zr": [2.61]}, "height_over_the_clean_face's_outermost_heavy_atom_ang": 1.0, "binding_energy_eV": {"r²SCAN": 166.61, "HSE06": 166.64, "PBEsol": 166.71}, "shifts": [{"from": "free H2S's S bonded to 2 H", "eV": {"r²SCAN": -3.59, "HSE06": -3.57, "PBEsol": -3.49}, "initial-state_part_in_r²SCAN_eV": -0.99, "final-state_part_in_r²SCAN_eV": -2.6}], "in_r²SCAN": {"bader_charge_without_and_with_the_hole_e": [-0.58, -0.34], "species'_gain_of_bader_electrons_with_the_hole": 0.31, "correction_for_the_hole's_images_already_included_eV": 2.4}}, {"line": "Zr 3d5/2", "atom": "Zr2", "which_is": "surface Zr bonded to 6 O, and to S of the species", "atoms_like_it_with_itself": 1, "bond_lengths_ang": {"O": [2.07, 2.14, 2.15, 2.17, 2.23, 2.28], "species S": [2.61]}, "height_over_the_clean_face's_outermost_heavy_atom_ang": -1.3, "binding_energy_eV": {"r²SCAN": 186.55, "HSE06": 186.57, "PBEsol": 186.26}, "shifts": [{"from": "the substrate's own line", "eV": {"r²SCAN": -0.18, "HSE06": -0.19, "PBEsol": -0.17}, "initial-state_part_in_r²SCAN_eV": -0.13, "final-state_part_in_r²SCAN_eV": -0.05}], "in_r²SCAN": {"bader_charge_without_and_with_the_hole_e": [2.59, 2.58], "correction_for_the_hole's_images_already_included_eV": 2.18}}, {"line": "O 1s", "atom": "O3", "which_is": "surface O bonded to H and 2 Zr", "atoms_like_it_with_itself": 1, "bond_lengths_ang": {"H": [0.97], "Zr": [2.17, 2.19]}, "height_over_the_clean_face's_outermost_heavy_atom_ang": 0.1, "binding_energy_eV": {"r²SCAN": 536.65, "HSE06": 536.67, "PBEsol": 536.69}, "shifts": [{"from": "the substrate's own line", "eV": {"r²SCAN": 1.5, "HSE06": 1.49, "PBEsol": 1.35}, "initial-state_part_in_r²SCAN_eV": 0.37, "final-state_part_in_r²SCAN_eV": 1.13}], "in_r²SCAN": {"bader_charge_without_and_with_the_hole_e": [-1.33, -0.84], "correction_for_the_hole's_images_already_included_eV": 2.26}}], "agreement_of_the_functionals": {"shifts_whose_sign_they_agree_on": 3, "shifts_whose_sign_they_disagree_on": 0, "their_mean_span": "0.09 eV, or 5% of the shifts' mean size"}, "clean_face's_top_atoms'_binding_energies_in_r²SCAN_eV": ["O bonded to 2 Zr, 0.0 Å deep: 534.21", "Zr bonded to 6 O, 1.4 Å deep: 186.75", "O bonded to 3 Zr, 0.4 Å deep: 534.88", "Zr bonded to 7 O, 1.4 Å deep: 186.50", "O bonded to 4 Zr, 2.1 Å deep: 535.05", "O bonded to 3 Zr, 0.9 Å deep: 534.73", "O bonded to 3 Zr, 2.5 Å deep: 534.99"], "structure": {"about": "In Å, with z along the outward normal. The atoms with lines are numbered, and the rest of the species and the slab's nearest atoms follow.", "cell_ang": [[11.97, 0.0, 0.0], [-4.981, 11.115, 0.0], [0.0, 0.0, 21.0]], "atoms": ["S1 0.00 0.00 0.00", "Zr2 -0.06 -1.15 -2.34", "O3 -1.09 3.08 -0.96", "H 0.94 -0.67 0.69", "H -1.15 2.45 -0.23", "O -2.05 -1.69 -2.09", "O 1.15 0.39 -3.19", "O 0.32 -3.17 -2.97", "Zr -2.72 4.04 -2.02", "O 1.95 -1.67 -1.71", "Zr 0.09 2.22 -2.59", "O -1.30 0.70 -2.45", "O -0.48 -1.26 -4.58", "O -1.67 3.31 -3.52", "O -1.32 5.64 -1.94", "O -3.85 2.18 -1.58", "O 1.00 4.20 -3.02", "O 1.90 2.25 -1.56", "Zr -3.26 0.05 -2.26", "Zr 3.01 0.29 -1.91", "Zr 0.65 -3.10 -5.07", "Zr 0.83 0.32 -5.35", "Zr 2.41 -3.66 -2.22", "O 1.97 -1.53 -5.26"]}, "run_times": ["the ground state of a slab in VASP, in PBEsol and then r²SCAN and then HSE06, with its answer to a field (111 atoms): 2,123 s on 16 vCPUs (AMD EPYC).", "a core hole of a slab in VASP, in PBEsol and then r²SCAN and then HSE06, 3 runs (111 atoms): 1,289 to 2,277 s each on 16 vCPUs (AMD EPYC, Intel Xeon)."]}